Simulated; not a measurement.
{"property": "hyperfine couplings of a paramagnetic defect, as ESR and ENDOR would see them", "host": "SiGe, ordered as zinc blende (the real alloy is random)", "formula": "SiGe", "defect": "an interstitial vanadium (V, which isn't a vacancy)", "symbol": "V_i", "charge": 1, "spin_S": "2", "method": "Every coupling is calculated by DFT, and not measured, in the plane-wave PAW program VASP 6.6.1 (a patched build), with the tensors as in Szász, Hornos, Marsman and Gali (Phys. Rev. B 88, 075202). Each is under its method's name: the screened hybrid HSE06; DD-PBE0, an unscreened hybrid with a share of 1/ε∞ = 0.081 of exact exchange (with ε∞ from HSE06 in our DFT code); the meta-GGA r²SCAN; or the GGA PBEsol. With less exact exchange a trapped carrier tends to spread further. The cell has 216 sites, on r²SCAN's lattice from our DFT code, with the Γ point alone, a cutoff of 400 eV and the PAW files Ge_GW, Si_GW and V_pv. The starting structure and the spin came from an earlier search over sites, shapes and spins, in r²SCAN and HSE06 in our DFT code. HSE06 relaxed it at that spin, aiming at forces under 0.05 eV/Å. Each method was then made self-consistent at that one structure and spin, from HSE06's orbitals. To show the one k-point's error, which is probably smaller in the hybrids, PBEsol was also run on a 2×2×2 Monkhorst–Pack mesh. The contact term includes VASP's perturbative term for the core's polarisation at V, which VASP finds with a GGA's potential in every method. It leaves out the frozen core's polarisation at Ge and Si. No quadrupole coupling is given for Ge, as the field gradient there depends too much on the PAW file or on spin–orbit coupling. No zero-field splitting is given, since this method can't give one for spins on heavier atoms or on separate anions. The calculation is scalar-relativistic, with no spin–orbit coupling, and so has no g shift and no orbital term. It has no vibrations either. Nuclear spins, moments and abundances are from EasySpin's table, after Stone (IAEA INDC(NDS)-0658 and 0650). For V the quadrupole moment is from Stone's later table (INDC(NDS)-0833).", "lab_check": "For transition-metal guests' own nuclei, the method missed its check against 28 measured couplings: HSE06's median error in a coupling's size was 39%, with 8 within 30%. DD-PBE0's was 39%, r²SCAN's 51% and PBEsol's 48%. Even the 16 d³ and d⁵ ions of V to Fe, which have little orbital moment, were all too small in size in HSE06, by 30 to 57%. The 5 d⁷ and d⁸ ions of Co, Ni and Cu, whose orbital term is left out, were all too large, by 15 to 216%. For nuclei other than transition-metal guests' own, the method passed its check against 73 measured couplings of 45 centres: HSE06's median error in a coupling's size was 7%, with 65 within 30%. DD-PBE0's was 7%, r²SCAN's 10% and PBEsol's 19%. HSE06's median error in 16 measured quadrupole couplings' sizes was 8%, and 58 of 71 centres had the point group of their source's model. Signs weren't checked, and many of the measured values were read from abstracts or from others' tables. Another 8 measured centres have no finished calculation.", "known_error": "In tests in HSE06 on a few centres, the largest coupling of the atom with the most spin changed by up to 7% in a cell twice as large (5 centres, in SiC, AlN, Si₃N₄ and HfO₂), by up to 3% with a higher cutoff and finer grids (9 centres), and by under 1% when relaxed further (10). In the first two of those tests, weaker couplings changed by up to 11% and 6%. All of those were at the Γ point. For five more centres in smaller cells of InGaZnO₄, In₂O₃ and ZnO, three of them at a mean-value point, the higher cutoff and finer grids changed none by over 4%. In narrower gaps the spin reaches further, and the errors are larger: for Se⁺ in Si, in PBEsol, 512 sites on a mesh changed the nearest Si's coupling by about 20%, and a weaker one by over a factor of two. Each PAW file was tested on a few small radicals or free ions, against all-electron X2C in PySCF in the same functional, with the coupling's operator by our own code. Each isotope below has VASP's error in a for the worst test with s-like spin, and for the worst with pure p or d spin, whose a comes from polarisation alone, where there was such a test. Those errors are percentages of the all-electron HSE06 value, and a positive one lies on the side away from zero. With p or d spin, much of r²SCAN's and PBEsol's difference from HSE06 in a is this error in the core's treatment, so b and the atoms' spins compare the functionals more fairly. The field gradients weren't tested in that way. Quadrupole couplings of B, Zn, Ga, Ge and In may be somewhat off. Searching 47 defects again, with three times the random moves, found a state that was over 0.1 eV lower at 5 of their 154 stable charges (3%), all in oxides.", "definitions": "Couplings are for H = S·A·I, with the state's whole spin S, and include the sign of the isotope's magnetic moment. The isotropic part a is the contact term. The axial part b is half of the dipolar principal value of largest size, so an axial tensor has a + 2b along its axis and a − b across it. At g = 2, 28.0 MHz splits a line by 1 mT. Vzz is the electric field gradient's principal value of largest size, and η is |Vxx − Vyy|/|Vzz|. In the methods other than HSE06, b and Vzz are from the principal values whose axes lie nearest to HSE06's. An atom's spin is the net spin, in electrons, of all the space that is nearer to it than to any other atom, so a vacancy's is shared among its neighbours. The parts by angular momentum are those within its PAW sphere, which misses much of a diffuse orbital and can take in some of a neighbour's. Places are in Å from the defect's middle. They and the axes are in the Cartesian frame of the primitive cell below. A small v is a vacancy.", "notes": ["Another state, with S = 1, was relaxed too, and in HSE06 lies 0.09 eV above this one, which is too close to tell which is the ground state.", "In PBEsol on the mesh the spin on its main atom has another shape than in HSE06, so the electronic state there is probably another one.", "In PBEsol and PBEsol on the mesh a level is partly filled, or a filled one lies above an empty one, so there the state isn't a gapped ground state at this spin.", "Spin lies in the d shell of V. Except in high-spin d⁵ and octahedral d³, the missing orbital term can change its couplings by up to a factor of three, or even their sign."], "structure_in_HSE06": {"in_words": "One V lies between the sites, with 4 Si at 2.51 Å and 6 Ge at 2.80 to 2.82 Å.", "atoms_as_element_x_y_z_spin": ["V 0.00 0.00 0.00 2.94", "Si 1.45 -1.45 1.45 0.08", "Si -1.45 -1.45 -1.45 0.08", "Si -1.45 1.45 1.44 0.08", "Si 1.45 1.45 -1.45 0.08", "Ge 0.00 0.00 2.80 0.07", "Ge 0.00 0.00 -2.81 0.07", "Ge 0.00 -2.81 0.00 0.07", "Ge 2.81 0.00 0.00 0.07", "Ge -2.82 0.00 0.00 0.07", "Ge 0.00 2.82 0.00 0.07"]}, "spin_on_all_atoms_by_element": {"HSE06": {"Ge": 0.58, "Si": 0.48, "V": 2.94}, "DD-PBE0": {"Ge": 0.71, "Si": 0.66, "V": 2.62}, "r²SCAN": {"Ge": 0.67, "Si": 0.62, "V": 2.71}, "PBEsol": {"Ge": 0.9, "Si": 0.88, "V": 2.21}, "PBEsol on the mesh": {"Ge": 0.77, "Si": 0.75, "V": 2.47}}, "isotopes": {"⁵¹V": {"I": "7/2", "γ/2π_MHz/T": 11.213, "Q_barn": -0.052, "natural_abundance_percent": 99.75, "tests_on_radicals": {"with pure d spin": {"all_electron_a_in_HSE06_MHz": -278, "VASP's_error_percent": {"HSE06": 1, "PBEsol": 5}}}}, "²⁹Si": {"I": "1/2", "γ/2π_MHz/T": -8.465, "natural_abundance_percent": 4.6832, "tests_on_radicals": {"with s-like spin": {"all_electron_a_in_HSE06_MHz": -416, "VASP's_error_percent": {"HSE06": 1, "r²SCAN": -5, "PBEsol": 2}}, "with pure p spin": {"all_electron_a_in_HSE06_MHz": -145, "VASP's_error_percent": {"HSE06": 3, "r²SCAN": -15, "PBEsol": 8}}, "VASP's_error_in_b_in_HSE06_percent": -1}}, "⁷³Ge": {"I": "9/2", "γ/2π_MHz/T": -1.49, "Q_barn": -0.19, "natural_abundance_percent": 7.73, "tests_on_radicals": {"with s-like spin": {"all_electron_a_in_HSE06_MHz": -209, "VASP's_error_percent": {"HSE06": 1, "r²SCAN": -2, "PBEsol": 1}}, "with pure p spin": {"all_electron_a_in_HSE06_MHz": -60.2, "VASP's_error_percent": {"HSE06": -3, "r²SCAN": -14, "PBEsol": 0}}, "VASP's_error_in_b_in_HSE06_percent": 1}}}, "about_the_shells": "No symmetry was imposed on the runs. The approximate point group has those of the crystal's operations that keep the nearby atoms within 0.07 Å (0.2 Å in a flexible network, if its bonds match), and the main spins and their couplings within 15%, in HSE06 or on a mesh if one was run. Spins and tensors are averaged over it, since the supercell and its k-point often have less symmetry than the defect. Where they split like nuclei by more than that, the group found is too low. A shell is the nuclei of one element that lie about as far from the defect's middle and whose principal values match within about 5% of the largest, by symmetry or by chance. Its values are their mean, and its place, neighbours and axis are those of one of them. Only the defect's own atoms, those with the most spin and the most strongly coupled are given, and none that lies nearly as close to the defect's image in the next cell. The values are for one frozen structure, whose spin can be gathered on fewer atoms than ESR finds. A real centre that hops or tunnels between like distortions shows their average, and one on another of the host's sites may differ. Here the group is HSE06's alone, as PBEsol has another electronic state on the mesh, or the same one turned.", "approximate_point_group": "D2d", "shells": [{"nucleus": "⁵¹V", "count": 1, "role": "the defect's own and the one with the most spin in HSE06", "place_Å": "0.00 0.00 0.00", "neighbours": "4 Si at 2.51 Å and 6 Ge at 2.80 to 2.82 Å", "spin_on_each_atom": {"HSE06": 2.936, "DD-PBE0": 2.624, "r²SCAN": 2.709, "PBEsol": 2.213, "PBEsol on the mesh": 2.474}, "spin_in_its_sphere_in_HSE06": {"s": 0.024, "p": 0.025, "d": 2.653}, "isotropic_a_MHz": {"HSE06": -62.8, "DD-PBE0": -50.5, "PBEsol": -43.6, "PBEsol on the mesh": -47.2}, "core's_part_of_a_in_HSE06_MHz": -174, "axial_b_MHz": {"HSE06": -15.6, "DD-PBE0": -11.0, "r²SCAN": -10.9, "PBEsol on the mesh": 0.01}, "principal_values_in_HSE06_MHz": [-93.9, -47.2, -47.2], "axis_of_b_in_HSE06": "0.00 1.00 0.00", "quadrupole_coupling_eQVzz/h_MHz": {"HSE06": -7.68, "DD-PBE0": -5.12, "r²SCAN": -5.2, "PBEsol": -0.1, "PBEsol on the mesh": -0.06}, "η_in_HSE06": 0.0}, {"nucleus": "²⁹Si", "count": 4, "place_Å": "-1.45 1.45 1.44", "from_the_nearest_atom_with_the_most_spin_Å": 2.51, "neighbours": "4 Ge at 2.38 to 2.46 Å and 1 V at 2.51 Å", "spin_on_each_atom": {"HSE06": 0.078, "DD-PBE0": 0.095, "r²SCAN": 0.089, "PBEsol": 0.099, "PBEsol on the mesh": 0.101}, "spin_in_its_sphere_in_HSE06": {"s": -0.005, "p": 0.003, "d": 0.012}, "isotropic_a_MHz": {"HSE06": 11.6, "DD-PBE0": 8.59, "r²SCAN": 10.2, "PBEsol": 4.88, "PBEsol on the mesh": 6.05}, "axial_b_MHz": {"HSE06": -1.29, "DD-PBE0": -1.56, "r²SCAN": -1.61, "PBEsol": -0.29, "PBEsol on the mesh": -0.18}, "principal_values_in_HSE06_MHz": [13.9, 12.0, 9.05], "axis_of_b_in_HSE06": "0.71 0.00 0.71"}, {"nucleus": "²⁹Si", "count": 8, "place_Å": "-4.17 -1.40 1.39", "from_the_nearest_atom_with_the_most_spin_Å": 4.62, "neighbours": "4 Ge at 2.40 Å", "spin_on_each_atom": {"HSE06": 0.006, "DD-PBE0": 0.006, "r²SCAN": 0.005, "PBEsol": 0.008, "PBEsol on the mesh": 0.008}, "spin_in_its_sphere_in_HSE06": {"s": 0.002, "p": -0.001, "d": 0.001}, "isotropic_a_MHz": {"HSE06": -3.91, "DD-PBE0": -4.71, "r²SCAN": -4.78, "PBEsol": -3.23, "PBEsol on the mesh": -3.44}, "axial_b_MHz": {"HSE06": -0.13, "DD-PBE0": -0.1, "r²SCAN": -0.11, "PBEsol": 0.11, "PBEsol on the mesh": -0.05}, "principal_values_in_HSE06_MHz": [-4.18, -3.87, -3.69], "axis_of_b_in_HSE06": "0.87 0.48 -0.14"}, {"nucleus": "⁷³Ge", "count": 4, "place_Å": "-2.83 2.83 2.82", "from_the_nearest_atom_with_the_most_spin_Å": 4.89, "neighbours": "4 Si at 2.38 to 2.40 Å", "spin_on_each_atom": {"HSE06": 0.01, "DD-PBE0": 0.017, "r²SCAN": 0.012, "PBEsol": 0.022, "PBEsol on the mesh": 0.021}, "spin_in_its_sphere_in_HSE06": {"s": 0.003, "d": 0.002}, "isotropic_a_MHz": {"HSE06": -3.16, "DD-PBE0": -3.2, "r²SCAN": -3.36, "PBEsol": -2.93, "PBEsol on the mesh": -3.52}, "axial_b_MHz": {"HSE06": -0.1, "DD-PBE0": -0.18, "PBEsol": -0.26, "PBEsol on the mesh": -0.19}, "principal_values_in_HSE06_MHz": [-3.37, -3.06, -3.04], "axis_of_b_in_HSE06": "0.59 -0.56 -0.59"}, {"nucleus": "⁷³Ge", "count": 4, "place_Å": "-2.82 0.00 0.00", "from_the_nearest_atom_with_the_most_spin_Å": 2.82, "neighbours": "4 Si at 2.40 to 2.46 Å and 1 V at 2.82 Å", "spin_on_each_atom": {"HSE06": 0.066, "DD-PBE0": 0.073, "r²SCAN": 0.068, "PBEsol": 0.076, "PBEsol on the mesh": 0.072}, "spin_in_its_sphere_in_HSE06": {"s": -0.001, "p": 0.016, "d": 0.005}, "isotropic_a_MHz": {"HSE06": 1.3, "DD-PBE0": 1.61, "r²SCAN": 1.35, "PBEsol": 0.49, "PBEsol on the mesh": 1.04}, "axial_b_MHz": {"HSE06": -0.99, "DD-PBE0": -1.02, "r²SCAN": -1.07, "PBEsol": -1.03, "PBEsol on the mesh": -0.94}, "principal_values_in_HSE06_MHz": [2.68, 1.9, -0.67], "axis_of_b_in_HSE06": "0.00 0.72 0.69"}, {"nucleus": "²⁹Si", "count": 8, "place_Å": "-4.18 -4.18 -1.38", "from_the_nearest_atom_with_the_most_spin_Å": 6.07, "neighbours": "4 Ge at 2.40 Å", "spin_on_each_atom": {"HSE06": 0.007, "DD-PBE0": 0.011, "r²SCAN": 0.011, "PBEsol": 0.013, "PBEsol on the mesh": 0.009}, "spin_in_its_sphere_in_HSE06": {"s": 0.001, "p": 0.002}, "isotropic_a_MHz": {"HSE06": -2.22, "DD-PBE0": -3.11, "r²SCAN": -3.44, "PBEsol": -2.61, "PBEsol on the mesh": -3.04}, "axial_b_MHz": {"HSE06": -0.16, "DD-PBE0": -0.18, "r²SCAN": -0.18, "PBEsol": -0.19, "PBEsol on the mesh": -0.13}, "principal_values_in_HSE06_MHz": [-2.54, -2.08, -2.03], "axis_of_b_in_HSE06": "0.58 0.70 -0.42"}, {"nucleus": "⁷³Ge", "count": 2, "place_Å": "0.00 -2.81 0.00", "from_the_nearest_atom_with_the_most_spin_Å": 2.81, "neighbours": "4 Si at 2.40 to 2.46 Å and 1 V at 2.81 Å", "spin_on_each_atom": {"HSE06": 0.066, "DD-PBE0": 0.071, "r²SCAN": 0.07, "PBEsol": 0.076, "PBEsol on the mesh": 0.072}, "spin_in_its_sphere_in_HSE06": {"p": 0.024, "d": 0.001}, "isotropic_a_MHz": {"HSE06": 0.51, "DD-PBE0": 0.51, "r²SCAN": -0.18, "PBEsol": 0.45, "PBEsol on the mesh": 1.01}, "axial_b_MHz": {"HSE06": -0.9, "DD-PBE0": -0.99, "r²SCAN": -1.04, "PBEsol": -1.04, "PBEsol on the mesh": -0.95}, "principal_values_in_HSE06_MHz": [1.62, -1.29, 1.2], "axis_of_b_in_HSE06": "0.71 0.00 0.71"}, {"nucleus": "²⁹Si", "count": 4, "place_Å": "-4.18 1.38 4.17", "from_the_nearest_atom_with_the_most_spin_Å": 6.06, "neighbours": "4 Ge at 2.40 Å", "spin_on_each_atom": {"HSE06": 0.003, "DD-PBE0": 0.006, "r²SCAN": 0.005, "PBEsol": 0.013, "PBEsol on the mesh": 0.009}, "spin_in_its_sphere_in_HSE06": {"p": 0.001}, "isotropic_a_MHz": {"HSE06": -0.88, "DD-PBE0": -1.03, "r²SCAN": -1.08, "PBEsol": -2.57, "PBEsol on the mesh": -3.03}, "axial_b_MHz": {"HSE06": -0.12, "DD-PBE0": -0.15, "r²SCAN": -0.15, "PBEsol": -0.19, "PBEsol on the mesh": -0.13}, "principal_values_in_HSE06_MHz": [-1.12, -0.76, -0.75], "axis_of_b_in_HSE06": "0.71 0.07 -0.71"}], "agreement_between_methods": {"about": "Each is against HSE06. The overlap is 1 − Σ|s − s′|/Σ(|s| + |s′|) over all atoms, and is 1 where their spins are the same. The counts and the mean are over the shells above that have a principal value of 5 MHz or more in HSE06, and the mean is of the changes' sizes, in the principal value whose axis lies nearest to that of HSE06's largest.", "DD-PBE0": {"overlap_of_the_atoms'_spins": 0.92, "shells_with_the_same_sign_of_a": "2 of 2", "same_strongest_shell": true, "mean_change_in_the_largest_principal_value_percent": 22}, "r²SCAN": {"overlap_of_the_atoms'_spins": 0.94, "shells_with_the_same_sign_of_a": "2 of 2", "same_strongest_shell": true, "mean_change_in_the_largest_principal_value_percent": 36}, "PBEsol": {"overlap_of_the_atoms'_spins": 0.82, "shells_with_the_same_sign_of_a": "2 of 2", "same_strongest_shell": true, "mean_change_in_the_largest_principal_value_percent": 61}}, "host_crystal": {"space_group": "F-43m", "primitive_cell_Å": ["2.7734 -2.7734 0.0000", "-2.7734 0.0000 -2.7734", "2.7734 2.7734 0.0000"], "supercell_matrix": [[3, 6, 3], [3, 0, 3], [3, 0, -3]], "nearest_image_Å": 16.6}, "run_times": ["a rough start in PBEsol or PBEsol+U, an HSE06 relaxation, and the couplings in HSE06 and then in the three other methods, and in PBEsol on a mesh, in VASP (217 atoms): 18,311 s on 32 vCPUs (AMD EPYC).", "a rough start in PBEsol or PBEsol+U and an HSE06 relaxation of the other state, in VASP (217 atoms): 7,547 s on 32 vCPUs (AMD EPYC)."]}